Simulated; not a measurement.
{"formula": "C11H12ClN", "space_group": "P2_1", "property": "orbital make-up of the electronic states", "method": {"name": "r²SCAN+rVV10, with Löwdin's projections of the states", "program": "our DFT code", "known_error": "In our tests on 61 crystals, our DFT code and VASP agreed within 0.05 eV on a centre and 1 point on a share nine times in ten, but another choice of orbitals often changes a share by 10 to 60% of itself, and typically moves a centre by 0.1 eV, or by 0.3 for an early metal's d and 0.7 for a metal's p."}, "notes": ["Our DFT code projects the states on free atoms' orbitals, made orthogonal by Löwdin's method, and our own script averages over energy, so counts and shares are approximate.", "A shell's centre is the mean energy of the middle 80% of its filled states, over all its element's atoms, and its marks are the means around their 10% and 90% points. Its count includes its share of the bonds, so a formally empty shell has one too.", "What a shell has below the lowest energy that is counted, as in the 2s bands of N, O and F, is left out, so its count can be short.", "Energies are from the valence-band top, and states are counted down to −12 eV. A shell may have gaps between its marks, so its centre is a mean and needn't be a level. Weight in a distant band can pull a mark far out, and the centre too.", "The shares of the highest filled and the lowest empty state are means over any states that are degenerate with them. Those within 0.3 eV can differ, since a flatter band nearby can outweigh that state.", "The rest of the states lies in shells that aren't named, such as most elements' outer s, or in no orbital, as between the atoms.", "The remaining notes are on the crystal's structure and ground state.", "In a crystal of molecules, the gap in r²SCAN+rVV10 was typically 35 to 45% narrower than by G₀W₀ in our tests."], "structure": {"cell": {"a": 5.212, "b": 9.293, "c": 9.864, "beta": 98.89}, "sites": [["C", "2a", -0.0034, 0, 0.0713], ["C", "2a", 0.0578, 0.9972, 0.2113], ["C", "2a", 0.0846, 0.9229, 0.8443], ["C", "2a", 0.1449, 0.9206, 0.9889], ["C", "2a", 0.2332, 0.8483, 0.7648], ["C", "2a", 0.266, 0.9119, 0.2751], ["C", "2a", 0.3609, 0.8374, 0.0528], ["C", "2a", 0.3675, 0.237, 0.7365], ["C", "2a", 0.4157, 0.8326, 0.1991], ["C", "2a", 0.4488, 0.7681, 0.8271], ["C", "2a", 0.4892, 0.2625, 0.0324], ["H", "2a", 0.0565, 0.5576, 0.7254], ["H", "2a", 0.0802, 0.4857, 0.2038], ["H", "2a", 0.1667, 0.563, 0.978], ["H", "2a", 0.1398, 0.1927, 0.551], ["H", "2a", 0.1848, 0.8511, 0.6538], ["H", "2a", 0.188, 0.2603, 0.7763], ["H", "2a", 0.2791, 0.3569, 0.5535], ["H", "2a", 0.3045, 0.9105, 0.3863], ["H", "2a", 0.3226, 0.1996, 0.9877], ["H", "2a", 0.4143, 0.1239, 0.7584], ["H", "2a", 0.4341, 0.2092, 0.2358], ["H", "2a", 0.46, 0.2055, 0.5419], ["N", "2a", 0.3086, 0.2506, 0.5849], ["Cl", "2a", 0.2136, 0.5741, 0.4787]], "relaxed_in": "r²SCAN+rVV10", "starting_structure": "a measured one from the Crystallography Open Database"}, "values": {"filled_shells": {"C 2p": {"electrons_per_atom": 2.8, "centre_eV": -4.76, "lower_mark_eV": -9.2, "upper_mark_eV": -1.1}, "H 1s": {"electrons_per_atom": 0.6, "centre_eV": -6.07, "lower_mark_eV": -9.6, "upper_mark_eV": -3.0}, "N 2p": {"electrons_per_atom": 3.8, "centre_eV": -8.08, "lower_mark_eV": -9.3, "upper_mark_eV": -4.6}, "Cl 3p": {"electrons_per_atom": 5.7, "centre_eV": -1.58, "lower_mark_eV": -2.1, "upper_mark_eV": -1.3}}, "shares_within_0.3_eV_of_the_valence_band_top_percent": {"C 2p": 96, "H 1s": 2, "Cl 3p": 1, "the rest": 1}, "shares_within_0.3_eV_of_the_conduction_band_bottom_percent": {"C 2p": 92, "H 1s": 3, "the rest": 5}, "shares_of_the_highest_filled_state_percent": {"C 2p": 95, "Cl 3p": 3, "H 1s": 2, "the rest": 1}, "shares_of_the_lowest_empty_state_percent": {"C 2p": 92, "H 1s": 3, "the rest": 5}}, "ground_state": {"method": "r²SCAN+rVV10", "program": "our DFT code", "energy_above_hull_meV_per_atom": 131, "magnetic_order": "none"}, "run_times": {"this_property": ["Our DFT code, r²SCAN+rVV10 single point with density of states (50 atoms, 45 k-points, 396-point k-mesh for the density of states): 2.3 min on 16 vCPUs (AMD EPYC)."]}}